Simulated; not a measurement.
{"formula": "CsLiMoBr6", "space_group": "C2", "property": "magnetic ground state among collinear orders", "method": {"name": "r²SCAN+U+rVV10 (U = 2.7 eV on Mo)", "program": "dft", "known_error": "On oxides and halides with a U in our tests, it told rightly whether a magnet has a net moment or is an antiferromagnet in 158 of 184, missed measured ordered moments by 0.3 μB on average, and gave an order to 10 of 11 that really have none. Its competing phases and elements may have used any of our builds. Put on one zero, their energies agreed within 0.13 meV per atom in nine of ten, but about one magnetic run in fifty ended in another state."}, "notes": ["The moments are spins alone, and a site's is that within a sphere whose radius is about 0.4 of its atom's shortest bond. That holds only a third to three quarters of a 4d or 5d ion's spin.", "A label such as Br2 counts that element's sites, in the structure's order.", "With a U, an order of the d orbitals can distort a crystal far more than it really does."], "caution": "Some of these results are doubtful; see the notes after them.", "values": {"magnetic_order": "ferromagnetic", "kind_of_order_is_decided_in_this_method": false, "net_moment_μB_per_formula_unit": 2.0, "magnetisation_T": 0.073, "site_moments_μB": {"Mo": 1.62, "Br2": -0.04}, "list_of_orders": [{"order": "spins opposed in none of the Mo–Mo pairs at 6.73 Å and all at 8.12 Å", "energy_meV_per_magnetic_atom": 0.0}, {"order": "spins opposed in none of the Mo–Mo pairs at 6.73 Å and half at 8.12 Å", "energy_meV_per_magnetic_atom": 0.0}, {"order": "parallel spins", "energy_meV_per_magnetic_atom": 0}, {"order": "spins opposed in half of the Mo–Mo pairs at 6.73 Å and all at 8.12 Å", "energy_meV_per_magnetic_atom": 2.4}, {"order": "spins opposed in all of the Mo–Mo pairs at 6.73 Å and all at 8.12 Å", "energy_meV_per_magnetic_atom": 5.0}]}, "structure": {"cell": {"a": 6.815, "b": 11.609, "c": 8.117, "beta": 91.17}, "sites": [["Cs", "2a", 0, 0, 0], ["Li", "2b", 0, 0.6744, 0.5], ["Mo", "2b", 0, 0.3313, 0.5], ["Br", "4c", 0.1402, 0.4952, 0.6792], ["Br", "4c", 0.1753, 0.1871, 0.6828], ["Br", "4c", 0.1965, 0.8232, 0.687]], "relaxed_in": "r²SCAN+U+rVV10 (U = 2.7 eV on Mo)", "starting_structure": "a calculated one from the Alexandria database"}, "ground_state": {"method": "r²SCAN+U+rVV10", "program": "dft", "energy_above_hull_meV_per_atom": 94}, "notes_on_the_results": {"notes": ["By their coarse meshes of k-points, the list's energies can be several meV off.", "The crystal's relaxation began in space group P312 with 9 atoms in the primitive cell, and didn't keep that symmetry.", "The magnetic order is undecided, since the lowest states are too close to rank with confidence. One of them has opposed spins and no net moment, and the values are for another.", "This is the lowest state found from nine collinear starts. The list's distances and energies, per Mo, are from rougher runs with fewer k-points, on the structure relaxed from parallel spins. With the full k-points, and relaxed only where that promised a gain, the best other state lies within 0.1 meV per Mo of it. The gap depends on the order: in r²SCAN+U+rVV10 and on the same k-points, another state, with opposed spins and no net moment, has a gap that is 0.08 eV wider. In the rougher runs, an opposed order at +2.4 meV per Mo has a gap in r²SCAN+U+rVV10 that is 0.17 eV wider than parallel spins'. The list leaves out further states, from +2.4 up.", "The electrons with a U may settle in several states, and this is the lowest that a search found in this cell. The orbitals with a U have less symmetry than the starting structure, and the atoms were free to follow. A run that starts from free atoms' orbitals, with high parallel spins, ends instead in a metal. That lies 18 meV per atom above the lowest state that a search of the orbitals finds, with both on a starting guess that a learned potential had relaxed and DFT hadn't.", "The gap in r²SCAN+U+rVV10 may be too narrow, but a U on Mo or W can also open a gap in a crystal that is really a metal."]}}